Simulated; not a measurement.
{"formula": "Ba2Mg12In5", "space_group": "R-3m", "property": "Bader charges", "method": {"name": "r²SCAN, with Bader's analysis of the density", "program": "our DFT code", "known_error": "In our tests on over 100 crystals, our DFT code's and VASP's mean charges of an element differed by 0.01 e in the median, and by about 0.3 e at most, in perchlorates, where our DFT code's match a calculation with all the electrons."}, "notes": ["Sites are numbered by element in the order of the structure's list, and are given only where an element's atoms differ by 0.05 e or more.", "A Bader charge is not an oxidation state: in a salt it's usually smaller, and in an alloy it also counts how the atoms share the space.", "Our own script averages the atoms' charges, and gives any maximum of the density on a bond between two like atoms of a non-metal or metalloid to those atoms.", "Electrons between the atoms, as in an electride, count as an atom's unless the density has a maximum there."], "values": {"mean_charges_e": {"Ba": 1.07, "Mg": 0.78, "In": -2.3}, "charges_of_unlike_sites_e": {"Mg1": 0.84, "Mg2": 0.72, "In1": -0.79, "In2": -3.31}, "mean_basin_volumes_Å3": {"Ba": 31.3, "Mg": 16.3, "In": 47.5}}, "structure": {"cell": {"a": 10.608, "c": 15.278}, "sites": [["Ba", "6c", 0, 0, 0.3293], ["Mg", "18f", 0.2969, 0, 0], ["Mg", "18h", 0.1656, 0.8344, 0.489], ["In", "6c", 0, 0, 0.0955], ["In", "9d", 0.5, 0, 0.5]], "relaxed_in": "r²SCAN", "starting_structure": "a calculated one from the Alexandria database"}, "ground_state": {"method": "r²SCAN", "program": "our DFT code", "energy_above_hull_meV_per_atom": 56, "magnetic_order": "none"}, "run_times": {"this_property": ["Our DFT code, r²SCAN single point with Bader charges (19 atoms, 200 k-points): 26 s on 16 vCPUs (Intel Xeon)."]}}